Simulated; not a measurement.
{"formula": "Ba4InSbO8", "space_group": "Cmmm", "property": "effective masses", "method": {"name": "r²SCAN without spin–orbit coupling or phonons, as the bare bands' conductivity masses, averaged over each edge's carriers at 300 K", "program": "The DFT code and BoltzTraP2 26.3.1", "known_error": "In our tests against HSE06 with spin–orbit coupling, r²SCAN's mean masses were 8% off for the electrons of 12 semiconductors and 13% off for the holes of nine, which were mostly too light."}, "notes": ["A carrier's mass is the harmonic mean over directions.", "The distance to the next band is the least at one k-point, among the states within 0.1 eV of the edge.", "Coordinates of k are in the reciprocal axes of the conventional cell.", "The remaining notes are on the crystal's structure and ground state.", "The gap in r²SCAN is typically 20 to 30% too narrow, by our tests."], "caution": "Some of these results are doubtful; see the notes after them.", "structure": {"cell": {"a": 5.903, "b": 13.291, "c": 5.919}, "sites": [["Ba", "4i", 0, 0.3538, 0], ["Ba", "4j", 0, 0.1457, 0.5], ["In", "2a", 0, 0, 0], ["Sb", "2c", 0.5, 0, 0.5], ["O", "4i", 0, 0.1598, 0], ["O", "4j", 0, 0.348, 0.5], ["O", "8o", 0.2608, 0, 0.2641]], "relaxed_in": "r²SCAN", "starting_structure": "a calculated one from the Materials Project"}, "values": {"electron_mass_mₑ": 0.43, "electron_masses_by_direction_mₑ": {"along b": 0.42, "along a": 0.43, "along c": 0.43}, "electron_density_of_states_mass_mₑ": 0.42, "effective_density_of_conduction_states_at_300_K_per_cm3": 6.8e+18, "conduction_bottom_at": "Γ", "distance_to_the_next_conduction_band_eV": 1.11, "hole_mass_mₑ": 2.7, "hole_masses_by_direction_mₑ": {"along a": 1.9, "along c": 2.9, "along b": 4.0}, "hole_density_of_states_mass_mₑ": 6.3, "effective_density_of_valence_states_at_300_K_per_cm3": 4e+20, "valence_top_at": "zone-boundary point k = (0, 1, 0)", "distance_to_the_next_valence_band_eV": 0.03}, "ground_state": {"method": "r²SCAN", "program": "dft", "energy_above_hull_meV_per_atom": 0, "magnetic_order": "none"}, "notes_on_the_results": {"notes": ["HSE06 puts the valence top at zone-boundary point k = (0.5, 0.5, 0.5), so the holes' masses may differ from these."]}, "run_times": {"this_property": ["r²SCAN single point with band energies (14 atoms, 36 k-points, bands at 60 k-points): 20 s on 4 vCPUs (AMD EPYC).", "r²SCAN single point with band energies, 4 runs (14 atoms, 36 k-points): from 10 s (bands at 286 k-points) to 13 s (bands at 320 k-points) on 16 vCPUs (AMD EPYC), summing to 44 s.", "BoltzTraP2, band interpolation and Boltzmann transport (14 atoms, 8 bands, 564 irreducible k-points): 7 s on 4 vCPUs (AMD EPYC).", "Together these used 14 vCPU-minutes."]}}